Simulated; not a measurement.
{"formula": "CuBr", "space_group": "F-43m", "property": "the elastic constants, and the bulk, shear and Young's moduli", "method": {"name": "small strains, starting from the crystal as relaxed in r²SCAN", "program": "VASP 6.6.1", "run_in": "r²SCAN", "as_run": ["VASP strained the relaxed crystal, in r²SCAN."], "in_general": "The cell is strained slightly along each independent direction, its atoms are relaxed, and the elastic constants are read from the stresses, in the ground state's own method and magnetic order. The moduli are Hill's means for a dense polycrystal at 0 K. They say how a perfect crystal gives at first, and nothing of when it yields or breaks. Our DFT code, VASP or ABINIT gives the forces and stresses, and our own scripts fit the constants to them. Outside our DFT code they also relax the atoms, and they correct VASP's stress for its cutoff."}, "notes": ["VASP strained the relaxed crystal, in r²SCAN."], "structure": {"cell": {"a": 5.651}, "sites": [["Cu", "4a", 0, 0, 0], ["Br", "4c", 0.25, 0.25, 0.25]], "relaxed_in": "r²SCAN", "starting_structure": "a measured one from the Crystallography Open Database"}, "values": {"bulk_modulus_in_GPa": 50, "shear_modulus_in_GPa": 12, "Young's_modulus_in_GPa": 34}, "notes_on_the_results": {"notes": ["Elastic constants in GPa (atoms relaxed under strains of about 1%): C₁₁ = 58.3, C₁₂ = 45.5, C₄₄ = 18.7.", "A polycrystal, by Hill's mean: bulk modulus 49.8 GPa, shear modulus 12.2 GPa, Young's modulus 33.7 GPa, Poisson's ratio 0.39."]}, "run_times": {"this_calculation": ["The learned potential PET-OMat, finite-difference Hessian to precondition DFT's relaxation, 2 runs (2 atoms): 8 to 9 s each on 4 vCPUs (AMD EPYC).", "VASP, r²SCAN relaxation in a fixed cell for the elastic constants, 2 runs (2 atoms, 11×11×11 k-mesh, 2 steps): 50 to 63 s each on 16 vCPUs (AMD EPYC).", "Together these used 31 vCPU-minutes."]}}